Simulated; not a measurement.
{"property": "binding energies and charge levels of a defect pair", "host": "crystalline InGaZnO₄, with Ga and Zn ordered in rows", "formula": "InGaZnO4", "space_group": "P2/m", "defect": "N on a site of O next to Sn on a site of In", "symbol": "N_O–Sn_In", "method": "The defects' values and the gaps are calculated by DFT, and not measured. The main ones are the hybrid HSE06's, with PBE0's and r²SCAN's beside them where those were obtained. The program is the DFT code, a plane-wave PAW code, at 420 eV, with one mean-value k-point in each supercell. In every functional the cell is held at r²SCAN's lattice, and the host's sites and the distances between them are r²SCAN's. At each charge r²SCAN relaxed many starts in the small cell (sites, bonds made or broken, spins and random moves), and the best of those in the main cell. HSE06 then relaxed the best few at the charges that might be stable, with further starts where a carrier might settle on one atom. PBE0, whose gap is wider, relaxed HSE06's lowest states again. Charged cells have Kumagai and Oba's correction (Phys. Rev. B 89, 195205), by our own code, with the static permittivity. Band edges are the perfect crystal's in the same functional, a hybrid's from a coarse mesh plus r²SCAN's change to a fine one, and they aren't shifted to the measured gap. As a check of the size, r²SCAN's lowest structures were relaxed again in the large cell. There is no spin–orbit coupling, dispersion term or vibrational energy. Each run's spin is collinear and fixed. Open shells with no net spin were tried only on dangling bonds in a covalent crystal, or where some moments had turned over by themselves. Holes on separate anions were mostly tried only with parallel spins, so their net spin is undecided.", "known_error": "Against 60 measured levels of pairs, most of them in Si and none a deep one in an oxide, this method's HSE06 missed by 0.09 eV on average and by at most 0.42, so close levels or spins may be in the wrong order, and 14 of the 60 came out metastable or at or beyond a band's edge. Against 18 measured binding energies HSE06 missed by 0.21 eV on average and by at most 0.74, nearly always binding too strongly. Other functionals' values weren't checked against measurements. Levels in wide-gap oxides and nitrides are probably less sure, since they move with the share of exact exchange. The large cell moved about 95% of r²SCAN's levels and bindings by 0.09 eV or less, though it tends to move a layered host's further. Searching 61 defects again, with three times the random moves, found a lower state in HSE06 for 5 of them, by 0.2 to 0.5 eV, and at 7 of 183 stable charges.", "definitions": "The two parts are nearest neighbours of their kinds of site, and an interstitial lies beside its partner or on an atom beside it. A binding energy is the separate parts' energy less the pair's, so it's positive where they attract. At a fixed charge the parts share it in the cheapest way that their counted states allow, which may leave a hole (h⁺) or an electron (e⁻) to the crystal. At a given Fermi level each has its own stable charge, and electrons come and go at that level. A neutral defect is the lowest of its neutral state and its charged ones with their carriers given to the crystal, at the band's edge or self-trapped. Each charge has the lowest sites, shape and spin that were found for it, so a level may join states on unlike sites. Levels are thermodynamic. Stable charges, structures and unlabelled values are HSE06's. A level at or just beyond an edge is of a localised state, and may lie inside the real gap, above all where HSE06's is too narrow. Another functional's values are for the same charges, from its own valence band, and may lie outside its own gap. They're left out where no such state was obtained in it, or its lowest isn't counted. A state isn't counted if a carrier has over 30% of its weight spread on the far half of the atoms, so shallow, hydrogen-like levels are missing, and such a donor or acceptor shows as charged across the gap. Nor is one in which the host breaks down at an extreme charge, by joining its anions with more holes than the parts bring or by further atoms leaving their sites, though most that have a milder charge's shape do count, as do most pairs with v_O at +2. Such states weren't searched in full. A state's energy is its cell's less the perfect cell's, with its electrons exchanged at the valence band's top and no reservoir for its atoms. Its nearest atoms are in Å from its middle. An atom's moment is the spin in its share of the cell, which can be a neighbour's dangling bond's. A small v is a vacancy.", "notes_with_values_in_HSE06_unless_they_name_another_method": ["Some of these results are doubtful; see the notes after them."], "band_gap_eV": {"HSE06": 2.98, "PBE0": 3.68, "r2SCAN": 1.78}, "binding_energies": {"at_fixed_charge": [{"reaction": "N_O(+4) + Sn_In(+1) → N_O–Sn_In(+5)", "binding_eV": {"HSE06": -1.28, "PBE0": -1.28, "r2SCAN": -1.29, "r2SCAN_in_the_large_cell": -1.31}}, {"reaction": "N_O(0) + Sn_In(+1) → N_O–Sn_In(+1)", "binding_eV": {"HSE06": -0.63, "PBE0": -0.63, "r2SCAN": -0.54, "r2SCAN_in_the_large_cell": -0.54}}, {"reaction": "N_O(-1) + Sn_In(+1) → N_O–Sn_In(0)", "binding_eV": {"HSE06": 0.56, "PBE0": 0.56, "r2SCAN": 0.52, "r2SCAN_in_the_large_cell": 0.51}}], "by_fermi_level_in_HSE06": [{"fermi_level": "the valence band's top", "reaction": "N_O(+5) + Sn_In(+1) + e⁻ → N_O–Sn_In(+5)", "binding_eV": {"HSE06": -1.47}}, {"fermi_level": "mid-gap", "reaction": "N_O(0) + Sn_In(+1) + e⁻ → N_O–Sn_In(0)", "binding_eV": {"HSE06": -0.07}}, {"fermi_level": "the conduction band's bottom", "reaction": "N_O(-1) + Sn_In(+1) → N_O–Sn_In(0)", "binding_eV": {"HSE06": 0.56}}], "between_neutral_defects_in_HSE06": {"binding_eV": {"HSE06": 1.42}, "with_their_carriers_in_the_crystal": ["Sn_In(+1)"]}, "further_apart_in_r2SCAN": {"charge": 0, "about": "Some pairings beyond nearest neighbours, on the nearest pair's kinds of site, each relaxed once at its spin, with no search. A negative energy means that it's bound more strongly.", "pairings": [{"sites_apart_Å": 3.98, "energy_above_the_nearest_pair_eV": {"r2SCAN": 0.29}}, {"sites_apart_Å": 3.99, "energy_above_the_nearest_pair_eV": {"r2SCAN": 0.29}}]}}, "stable_charges_in_HSE06": [5, 1, 0], "charge_transition_levels": [{"transition": "(+5/+1)", "above_valence_band_eV": {"HSE06": 0.88, "PBE0": 1.27, "r2SCAN": -0.2, "r2SCAN_in_the_large_cell": -0.26}, "below_conduction_band_in_HSE06_eV": 2.1}, {"transition": "(+1/0)", "above_valence_band_eV": {"HSE06": 0.93, "PBE0": 1.32, "r2SCAN": 0.23, "r2SCAN_in_the_large_cell": 0.23}, "below_conduction_band_in_HSE06_eV": 2.05}], "levels_of_metastable_charges_between": [{"transition": "(+5/+4)", "above_valence_band_eV": {"HSE06": 1.35, "r2SCAN": 0.24}, "below_conduction_band_in_HSE06_eV": 1.64}, {"transition": "(+4/+3)", "above_valence_band_eV": {"HSE06": 0.7, "r2SCAN": -0.23}, "below_conduction_band_in_HSE06_eV": 2.28}, {"transition": "(+3/+2)", "above_valence_band_eV": {"HSE06": 1.15, "r2SCAN": -0.43}, "below_conduction_band_in_HSE06_eV": 1.83}, {"transition": "(+2/+1)", "above_valence_band_eV": {"HSE06": 0.33, "r2SCAN": -0.37}, "below_conduction_band_in_HSE06_eV": 2.65}], "parts_alone": {"N_O": {"stable_charges_in_HSE06": [5, 4, 0, -1], "charge_transition_levels": [{"transition": "(+5/+4)", "above_valence_band_eV": {"HSE06": 0.19, "PBE0": 0.57, "r2SCAN": -0.74, "r2SCAN_in_the_large_cell": -0.77}, "below_conduction_band_in_HSE06_eV": 2.79}, {"transition": "(+4/0)", "above_valence_band_eV": {"HSE06": 1.05, "PBE0": 1.43, "r2SCAN": -0.01, "r2SCAN_in_the_large_cell": -0.07}, "below_conduction_band_in_HSE06_eV": 1.94}, {"transition": "(0/-1)", "above_valence_band_eV": {"HSE06": 2.12, "PBE0": 2.51, "r2SCAN": 1.29, "r2SCAN_in_the_large_cell": 1.28}, "below_conduction_band_in_HSE06_eV": 0.86}], "levels_of_metastable_charges_between": [{"transition": "(+4/+3)", "above_valence_band_eV": {"HSE06": 1.47, "PBE0": 1.85, "r2SCAN": 0.23, "r2SCAN_in_the_large_cell": 0.19}, "below_conduction_band_in_HSE06_eV": 1.51}, {"transition": "(+3/+2)", "above_valence_band_eV": {"HSE06": 1.02, "PBE0": 1.41, "r2SCAN": 0.13, "r2SCAN_in_the_large_cell": -0.02}, "below_conduction_band_in_HSE06_eV": 1.96}, {"transition": "(+2/+1)", "above_valence_band_eV": {"HSE06": 1.25}, "below_conduction_band_in_HSE06_eV": 1.73}, {"transition": "(+1/0)", "above_valence_band_eV": {"HSE06": 0.44}, "below_conduction_band_in_HSE06_eV": 2.54}]}, "Sn_In": {"stable_charges_in_HSE06": [1], "charge_transition_levels": []}}, "states": [{"method": "HSE06", "charge": 6, "stable_for_fermi_levels_eV": null, "net_spin_μB": 0, "structure": "One Sn lies on a 6-fold site of In, with 5 O at 1.98 to 2.08 Å. One N lies between the sites, with 2 O at 1.22 to 1.27 Å and 1 In at 2.45 Å. A 4-fold site of O is empty, 2.41 Å from the Sn and 2.16 Å from the N. Those two atoms are 4.31 Å apart. Of the host's other atoms, these have drawn together: In–O from 3.38 to 2.18 Å and Zn–O from 2.34 to 1.96 Å.", "energy_eV": {"HSE06": -246.731}, "of_which_Kumagai_Oba_correction_eV": 4.5}, {"method": "HSE06", "charge": 5, "stable_for_fermi_levels_eV": [0.0, 0.88], "net_spin_μB": 1, "structure": "One Sn lies on a 6-fold site of In, with 5 O at 1.98 to 2.07 Å. One N lies between the sites, with 2 O at 1.32 to 1.37 Å and 1 In at 2.29 Å. A 4-fold site of O is empty, 2.42 Å from the Sn and 2.06 Å from the N. Those two atoms are 4.25 Å apart. Of the host's other atoms, these have drawn together: In–O from 3.38 to 2.23 Å. Its largest moments, in μB, are 0.63 on N, 0.20 on O and 0.10 on O.", "energy_eV": {"HSE06": -246.739}, "of_which_Kumagai_Oba_correction_eV": 3.086, "nearest_atoms": ["Sn 1.49 1.35 0.89", "N -1.13 -1.60 -0.68", "O -2.09 -2.49 -0.56", "O -0.66 -1.68 -1.96", "O 2.97 2.23 1.86", "O -0.31 1.91 1.61", "O 1.41 -0.46 1.82", "O 2.88 0.37 -0.27", "O 1.35 3.05 -0.28", "In -2.19 1.22 0.61", "In -0.21 -1.71 1.42", "Zn -0.43 0.34 -2.53", "Ga -2.26 -2.75 -2.61", "O -2.05 1.07 -1.94", "O -2.03 -0.66 1.66", "O 1.30 -2.58 -0.02", "O 1.25 1.19 -2.30", "Zn 1.35 -2.67 -1.99"], "next_state_found": {"method": "HSE06", "higher_by_eV": {"HSE06": 0.06}, "net_spin_μB": 1, "structure": "One Sn lies on a 6-fold site of In, with 5 O at 1.98 to 2.07 Å. One N lies between the sites, with 2 O at 1.32 to 1.36 Å and 1 In at 2.28 Å. A 4-fold site of O is empty, 2.42 Å from the Sn and 2.06 Å from the N. Those two atoms are 4.24 Å apart. Of the host's other atoms, these have drawn together: In–O from 3.38 to 2.24 Å. Its largest moments, in μB, are 0.63 on N, 0.20 on O and 0.10 on O."}}, {"method": "HSE06", "charge": 4, "stable_for_fermi_levels_eV": null, "net_spin_μB": 0, "structure": "One Sn lies on a 6-fold site of In, with 5 O at 2.00 to 2.09 Å. One N lies between the sites, with 2 O at 1.45 to 1.46 Å and 1 In at 2.14 Å. A 4-fold site of O is empty, 2.31 Å from the Sn and 1.82 Å from the N. Those two atoms are 3.18 Å apart. Of the host's other atoms, these have drawn together: In–O from 3.38 to 2.49 Å and In–O from 3.38 to 2.31 Å. Of the host's other atoms, these have drawn apart: O–Ga from 1.94 to 2.56 Å.", "energy_eV": {"HSE06": -245.391}, "of_which_Kumagai_Oba_correction_eV": 1.898}, {"method": "HSE06", "charge": 3, "stable_for_fermi_levels_eV": null, "net_spin_μB": 1, "structure": "One Sn lies 0.51 Å from a 6-fold site of In, with 6 O at 2.02 to 2.29 Å. One N lies between the sites, with 1 O at 1.37 Å, 1 Ga at 1.89 Å and 1 In at 2.28 Å. A 4-fold site of O is empty, 2.68 Å from the Sn and 1.47 Å from the N. Those two atoms are 3.84 Å apart. Of the host's other atoms, these have drawn apart: Ga–O from 1.89 to 2.47 Å. Its largest moments, in μB, are 0.78 on N and 0.16 on O.", "energy_eV": {"HSE06": -244.689}, "of_which_Kumagai_Oba_correction_eV": 1.181}, {"method": "HSE06", "charge": 2, "stable_for_fermi_levels_eV": null, "net_spin_μB": 2, "structure": "One N lies on a 4-fold site of O, with 1 Zn at 2.11 Å, 1 Sn at 2.14 Å, 2 In at 2.38 to 2.42 Å and 1 O at 2.68 Å. One Sn lies on a 6-fold site of In, with 5 O at 2.03 to 2.13 Å and 1 N at 2.14 Å. Those two atoms are 2.14 Å apart. Its largest moments, in μB, are 1.44 on N and 0.10 on O.", "energy_eV": {"HSE06": -243.537}, "of_which_Kumagai_Oba_correction_eV": 0.547}, {"method": "HSE06", "charge": 1, "stable_for_fermi_levels_eV": [0.88, 0.93], "net_spin_μB": 1, "structure": "One N lies on a 4-fold site of O, with 1 Ga at 1.99 Å, 1 Sn at 2.14 Å and 2 In at 2.34 to 2.36 Å. One Sn lies on a 6-fold site of In, with 5 O at 2.08 to 2.11 Å and 1 N at 2.14 Å. Those two atoms are 2.14 Å apart. Its largest moments, in μB, are 0.81 on N.", "energy_eV": {"HSE06": -243.204}, "of_which_Kumagai_Oba_correction_eV": 0.148, "nearest_atoms": ["N 0.78 0.45 0.58", "Sn -0.78 -0.45 -0.58", "Ga 0.86 0.51 2.56", "O -2.38 0.45 0.40", "O -0.80 -2.28 0.40", "O 0.83 -1.33 -1.58", "O -0.73 1.39 -1.58", "O -2.33 -1.34 -1.69", "In 2.58 -0.41 -0.64", "In 0.93 2.46 -0.65", "O 2.50 -0.46 2.69", "O 0.86 2.40 2.70", "O -0.75 -0.43 2.87"], "next_state_found": {"method": "HSE06", "higher_by_eV": {"HSE06": 0.02}, "net_spin_μB": 1, "structure": "One N lies on a 4-fold site of O, with 1 Sn at 2.09 Å, 1 Zn at 2.09 Å and 2 In at 2.17 to 2.22 Å. One Sn lies on a 6-fold site of In, with 5 O at 2.06 to 2.15 Å and 1 N at 2.09 Å. Those two atoms are 2.09 Å apart. Its largest moments, in μB, are 0.68 on N."}}, {"method": "HSE06", "charge": 0, "stable_for_fermi_levels_eV": [0.93, 2.98], "net_spin_μB": 0, "structure": "One N lies on a 4-fold site of O, with 1 Ga at 1.92 Å, 1 Sn at 2.08 Å and 2 In at 2.17 Å. One Sn lies on a 6-fold site of In, with 1 N at 2.08 Å and 5 O at 2.10 to 2.16 Å. Those two atoms are 2.08 Å apart.", "energy_eV": {"HSE06": -242.27}, "of_which_Kumagai_Oba_correction_eV": 0, "nearest_atoms": ["N 0.78 0.45 0.53", "Sn -0.78 -0.45 -0.53", "Ga 0.82 0.47 2.45", "O -0.86 -2.32 0.43", "O -2.44 0.42 0.44", "O 0.76 -1.42 -1.59", "O -0.85 1.37 -1.59", "O -2.38 -1.37 -1.66", "In 0.85 2.36 -0.50", "In 2.47 -0.44 -0.51", "O 2.45 -0.50 2.75", "O 0.80 2.37 2.76", "O -0.77 -0.45 2.88", "O 2.53 1.46 -1.69"], "next_state_found": {"method": "HSE06", "higher_by_eV": {"HSE06": 0.04}, "net_spin_μB": 0, "structure": "One Sn lies on a 6-fold site of In, with 1 N at 2.07 Å and 5 O at 2.10 to 2.15 Å. One N lies on a 4-fold site of O, with 1 Ga at 1.92 Å, 1 Sn at 2.07 Å and 2 In at 2.16 to 2.18 Å. Those two atoms are 2.07 Å apart."}}], "search": {"charges_tried": [-2, -1, 0, 1, 2, 3, 4, 5, 6, 7, 8], "r2SCAN_relaxations_in_the_small_cell": 621, "r2SCAN_relaxations_in_the_main_cell": 65, "HSE06_relaxations": 35}, "host_crystal": {"lattice": "relaxed in r²SCAN", "primitive_cell_Å": ["6.6339 0.0247 0.0277", "-1.6478 2.8541 0.0000", "1.6985 0.9806 8.6079"], "atoms_Å": ["Ga 1.6543 2.8578 0.0470", "In 1.6927 2.8800 5.5759", "Ga 0.0327 1.9216 2.4968", "O 1.6350 2.8467 2.2002", "O 0.0520 1.9327 0.3436", "O 6.6606 1.9428 4.4664", "O 5.0066 0.9878 6.7130", "Zn 1.6929 0.9774 8.5639", "In 5.0097 2.8923 5.5897", "Zn 3.3403 1.9285 2.5878", "O 5.0529 2.9173 2.3209", "O 3.2680 1.8868 0.2505", "O 3.3670 1.9440 4.5695", "O 1.6662 0.9620 6.5822"], "static_permittivity_in_r2SCAN_xx_yy_zz": [9.2, 9.1, 17.2], "supercells": {"small": {"atoms": 84, "nearest_image_Å": 9.9}, "main": {"atoms": 168, "nearest_image_Å": 13.2, "matrix": [[-2, -3, 1], [0, 3, -1], [-1, -3, -1]], "k_point": [0.147, 0.187, -0.292]}, "large": {"atoms": 336, "nearest_image_Å": 17.3}}}, "notes_on_the_results": {"notes_with_values_in_HSE06_unless_they_name_another_method": ["N_O–Sn_In(+5) moves, in r²SCAN, by +0.25 eV in the large cell, so its energy isn't converged with the size.", "N_O–Sn_In(+5) has a charge correction of 3.1 eV, so its energy is less sure.", "N_O–Sn_In(+5) fits a point charge poorly, so its correction may be off by 0.3 eV, by a rough estimate.", "N_O(+5) moves, in r²SCAN, by +0.27 eV in the large cell, so its energy isn't converged with the size.", "N_O(+5) has a charge correction of 3.1 eV, so its energy is less sure.", "N_O(+5) fits a point charge poorly, so its correction may be off by 0.3 eV, by a rough estimate.", "N_O(+4) moves, in r²SCAN, by +0.24 eV in the large cell, so its energy isn't converged with the size.", "N_O(+4) fits a point charge poorly, so its correction may be off by 0.2 eV, by a rough estimate."]}, "run_times": ["search of many r²SCAN relaxations, four at a time, in the small cell, 14 runs (84 atoms): 496 to 3,739 s each on 16 vCPUs (AMD EPYC, Intel Xeon).", "r²SCAN relaxation, in the main cell, 68 runs: 60 to 568 s each on 8 vCPUs (AMD EPYC, Intel Xeon).", "HSE06 band edges, in the primitive cell (14 atoms): 20 s on 32 vCPUs (AMD EPYC).", "r²SCAN band edges, in the primitive cell, 2 runs (14 atoms): 8 to 75 s each on 32 vCPUs (AMD EPYC).", "HSE06 relaxation, in the main cell, 35 runs: 7 to 32 s each on one H100.", "HSE06 relaxation, in the main cell: 608 s on 16 vCPUs (AMD EPYC).", "r²SCAN relaxation, in the large cell: 64 s on 32 vCPUs (AMD EPYC).", "r²SCAN relaxation, in the large cell, 4 runs: 6 to 14 s each on one H100.", "PBE0 relaxation, in the main cell, 5 runs: 7 to 11 s each on one H100.", "PBE0 band edges, in the primitive cell (14 atoms): 19 s on 32 vCPUs (AMD EPYC)."]}